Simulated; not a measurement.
{"formula": "WMoSe4", "space_group": "Cmm2", "property": "point defect", "of": {"defect": "Re on W's site"}, "method": {"name": "HSE06 supercell at one k-point, with the atoms held where r²SCAN+rVV10 left them after a search in PBEsol, and corrected for its size", "program": "VASP 6.6.1, with our DFT code for the band gap and the permittivities, and pydefect 0.10.1 for the correction", "known_error": "Twenty donors' levels were 0.13 eV from measured ones on average, but the eight deeper than 0.1 eV were 0.3 off and the worst 1.2."}, "notes": ["Charges from +3 to −1 were calculated, in a supercell of 48 atoms whose images lie 10.1 Å apart. There, at one mean-value k-point, away from Γ, VASP relaxed 17 defect structures with PBEsol, and then, with r²SCAN+rVV10, the best at each charge that the defect held. A relaxation stops, often at its first step in the second functional, once it is predicted to gain under 4 meV more in the first or 8 meV in the second, and that gain is counted. One that runs out of steps may have up to 50 meV left. The size correction (after Kumagai and Oba) uses a static permittivity of 6.2 to 15.4 by axis."], "caution": "Some of these results are doubtful; see the notes after them.", "values": {"stable_charges": null, "transition_levels": null}, "structure": {"cell": {"a": 3.311, "b": 13.329, "c": 5.713}, "sites": [["W", "2a", 0, 0, 0], ["Mo", "2b", 0, 0.5, 0.4978], ["Se", "4e", 0, 0.1247, 0.3323], ["Se", "4e", 0, 0.3756, 0.8327]], "relaxed_in": "r²SCAN+rVV10", "starting_structure": "a calculated one from the Open Quantum Materials Database"}, "ground_state": {"method": "r²SCAN+rVV10", "program": "our DFT code", "energy_above_hull_meV_per_atom": 6, "magnetic_order": "none"}, "notes_on_the_results": {"notes": ["VASP then ran HSE06 on three of the defect's structures and on the perfect cell, with the atoms held. Those are the states that were stable in r²SCAN or might become so, and the hybrid hasn't tested any other charge. The valence-band top is the perfect cell's highest level, moved by r²SCAN's step from its k-point to the true top, and the gap of 1.5 eV is HSE06's by our DFT code. These values leave out spin–orbit coupling, which narrows the ground state's gap by 0.04 eV.", "Its levels in HSE06 aren't settled, since not every run finished soundly.", "Counting from the valence-band top, the study from r²SCAN+rVV10's energies, in the same gap, has (+1/0) at 1.01 eV; (0/−1) at 1.33 eV.", "These further numbers aren't settled. HSE06 has only a state at a charge of −1, and so no level.", "The remaining notes are on the crystal's structure and ground state.", "Another structure of this formula, one from the Materials Project in space group P-6m2, lies 5 meV per atom below the crystal.", "At its size, the gap in r²SCAN+rVV10 is typically 20 to 40% too narrow, by our tests, and can be under half the real one."]}, "run_times": {"this_property": ["Our DFT code, r²SCAN single point, 2 runs (6 atoms): 8 s (80 k-points) and 12 s (360 k-points) on 4 vCPUs (AMD EPYC).", "Our DFT code, r²SCAN single point with band energies, 4 runs (6 atoms): from 9 s (80 k-points, bands at 10 k-points) to 15 s (80 k-points, bands at 100 k-points) on 4 vCPUs (AMD EPYC), summing to 47 s.", "Our DFT code, HSE06 single point with band energies (6 atoms, 144 k-points, bands at 4 k-points): 81 s on 16 vCPUs (AMD EPYC).", "Our DFT code, r²SCAN DFPT Γ-point phonons, permittivity and Born charges with their ground state (6 atoms, 144 k-points, further k-points of its own for the field's response): 37 s on 16 vCPUs (AMD EPYC).", "pydefect, finite-size charge corrections, 17 runs: 2 to 3 s each on 4 vCPUs (AMD EPYC), summing to 38 s.", "Its runs, timed or not, include those on the perfect crystal, and the semilocal search for the defect's structures."]}}